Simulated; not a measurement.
{"material": "amorphous SiO₂/largely crystalline HfO₂ with an oxide layer of 75% Ce and 25% Al", "family": "dipole layers between amorphous silica and largely crystalline hafnia", "design": {"dopant": "Al", "codopant": "Ce", "share": 75}, "added_cations_1e14_per_cm2": {"Al": 1.81, "Ce": 5.44}, "method": "Learned potentials made this structure. NEP89 quenched the two films, and PET-MAD relaxed them, and then, with every mass set to 25 u, melted the middle of the stack at 5000 K, held it at 3200 K for 4.5 ps, cooled it to 1400 K in 9 ps and then to 100 K, and relaxed it. r²SCAN at 500 eV (PAW, Γ point, dipole correction) then relaxed it for up to 12 steps, towards 0.12 eV/Å. Atoms tagged 0 stayed where the potentials put them, and those tagged 2 moved as one body. The undoped stacks' and crystalline oxides' values were calculated beforehand in the DFT code, with the same PAW files. A threshold shift is the vacuum step of a blank, which is the same stack with a layer of HfO₂, less this stack's.", "check_against_measurements": "This method missed its check: for six elements, differences between mean shifts were 0.32 V off, where 0.25 was allowed and predicting no change gives 0.44. That supports a large change's direction, and not its size. The other quantities are unchecked. Measured with Al alone, in other stacks: +40 mV for each 10¹⁴/cm² (Suarez-Segovia et al., IEEE Electron Device Letters), and +0.12 V for 0.56 nm of its oxide (Zheng et al., IEEE Transactions on Electron Devices, 2022). No measured shift was compared for Ce.", "limits": "There is no silicon channel, gate metal or fixed charge, and the layer was put at the interface by hand. The potentials have no explicit long-range electrostatics. PET-MAD's energies favour large dipoles more than r²SCAN's do, so it probably exaggerates differences between layers. The slab's free faces can set its gap. The melt's height is fixed by an assumed volume for each oxide, which the added thickness mostly repeats.", "note": "This is one small glass. Its step scatters from glass to glass by 0.6 to 1.2 V, depending on the layer, so only the mean of many is a prediction. A state's shares are as the DFT code divides it among the atoms, and another division would give other shares.", "zero_of_the_shifts": "The blank only adds HfO₂ to HfO₂, which should shift nothing, yet its vacuum step lies 0.26 ± 0.05 V from that of the stack with no layer, for an unknown cause. So the zero of these shifts is unsure by about that much, and those from the blank were mostly more negative than the measured ones.", "threshold_shift_of_all_cells_V": {"mean": -0.369, "standard_error": 0.062, "cells": 121, "mean_from_the_stack_with_no_layer": -0.102}, "r2SCAN": {"vacuum_step_hafnia_less_silica_eV": -2.103, "slab_gap_eV": 1.033, "highest_filled_state_shares": {"O": 0.92, "Si": 0.02, "Hf": 0.01, "Al": 0.0, "Ce": 0.05}, "lowest_empty_state_shares": {"O": 0.03, "Si": 0.0, "Hf": 0.0, "Al": 0.0, "Ce": 0.97}, "threshold_shift_V": 1.152, "largest_force_left_eV_per_angstrom": 0.117, "dopants": {"Al": {"effective_coordination_number": 3.92, "oxygen_bond_angstrom": 1.773, "share_of_its_oxygens_on_Si": 0.25, "share_of_its_oxygens_on_Hf": 0.38}, "Ce": {"effective_coordination_number": 4.86, "oxygen_bond_angstrom": 2.214, "share_of_its_oxygens_on_Si": 0.24, "share_of_its_oxygens_on_Hf": 0.57}}, "Si_O_Si_bridges": 42, "oxygens_on_one_Si": 12, "O_O_bonds": 0}, "structure_from_the_learned_potentials": {"cell_angstrom": [10.5, 10.5, 29.0], "elements": "O O O O Si O O Si O O O Si O O Si O O Si O O O O O O O O O O Si O Si O Si O O Si O Si O O O O Si O Si O O Si O O Si Si Si O O Si O O O O O Si Si O Si Si O Si Si Si O O O O O O O O O O Hf Hf Hf Hf Hf O Hf O O Hf Hf O O O O O O O O Hf O O O Hf Hf O Hf O O Hf Hf O Hf O O Hf O O O O O O Hf O O Hf Hf Hf O O Hf Hf Hf O Hf O O O O O O O O O O O O Al O O O O Ce O O Ce O Ce Ce O O Ce Ce Al O O O", "tags": "01000010101100001000110010110110011101110110101010101000111111100011011021212121222121112212122222112212122111122221211112211211211122221111122111111111111111111111111", "positions_angstrom": [[1.927, 1.31, 7.537], [6.553, 0.595, 11.161], [3.949, 4.829, 5.766], [0.362, 1.265, 5.416], [1.901, 1.433, 5.904], [4.692, 8.739, 5.282], [7.314, 6.367, 11.954], [2.369, 4.428, 5.896], [3.449, 2.481, 12.542], [0.579, 6.617, 7.339], [2.275, 4.377, 11.112], [7.645, 5.627, 10.588], [9.398, 4.539, 7.117], [5.057, 4.369, 7.966], [8.849, 8.543, 5.961], [2.846, 0.21, 5.389], [0.436, 9.285, 11.936], [0.757, 1.27, 8.653], [10.086, 7.746, 5.24], [2.122, 8.178, 5.76], [8.102, 9.887, 12.739], [7.445, 6.034, 18.262], [7.41, 8.107, 5.328], [7.438, 3.297, 8.342], [8.427, 4.21, 10.741], [5.612, 6.641, 6.575], [4.91, 8.309, 9.761], [2.518, 8.517, 10.658], [5.364, 5.053, 6.535], [0.008, 3.466, 11.821], [8.922, 3.04, 11.777], [6.166, 9.104, 7.4], [8.04, 3.655, 6.865], [5.294, 2.578, 9.999], [0.272, 5.002, 9.471], [8.983, 8.172, 9.188], [9.86, 1.13, 7.849], [0.831, 8.908, 13.465], [8.108, 3.184, 13.136], [0.93, 2.554, 9.577], [2.357, 2.89, 5.342], [8.389, 9.487, 10.027], [2.195, 3.43, 15.175], [6.804, 4.389, 6.054], [3.186, 4.085, 12.433], [1.598, 4.3, 7.351], [4.098, 0.034, 11.219], [5.981, 8.136, 6.092], [8.913, 1.49, 11.171], [1.528, 5.65, 5.141], [5.249, 0.972, 10.342], [9.491, 1.085, 6.261], [6.029, 3.753, 9.104], [8.904, 10.156, 5.81], [3.611, 9.394, 7.588], [0.962, 7.053, 5.822], [4.454, 5.06, 12.402], [0.054, 8.108, 9.616], [8.317, 6.744, 9.598], [1.031, 0.003, 9.628], [6.248, 5.093, 9.968], [8.082, 0.064, 11.278], [4.06, 8.814, 11.078], [8.875, 8.168, 7.535], [4.966, 9.235, 8.478], [0.256, 5.11, 7.855], [4.753, 8.083, 12.3], [0.866, 3.869, 10.503], [3.306, 9.262, 5.988], [1.022, 9.104, 10.428], [5.193, 0.285, 8.912], [8.444, 2.309, 6.041], [2.486, 6.792, 23.797], [2.563, 0.372, 20.072], [2.482, 1.543, 23.8], [8.828, 6.352, 16.076], [5.984, 9.232, 23.856], [6.564, 5.089, 14.42], [4.231, 1.583, 21.846], [4.268, 8.519, 18.258], [9.485, 5.421, 22.326], [4.234, 2.836, 23.43], [0.735, 8.085, 23.427], [2.397, 4.452, 18.467], [7.733, 8.085, 23.427], [0.882, 5.906, 18.122], [0.608, 7.008, 19.754], [6.458, 8.8, 16.601], [7.733, 1.585, 21.845], [0.734, 2.835, 23.428], [0.863, 1.63, 19.584], [2.485, 9.233, 23.859], [6.085, 1.831, 15.685], [0.736, 4.306, 22.039], [0.73, 1.584, 21.844], [2.485, 3.984, 23.857], [9.483, 6.789, 23.798], [7.731, 6.835, 21.843], [4.29, 5.678, 18.224], [2.542, 9.58, 18.193], [5.982, 6.792, 23.797], [9.484, 3.981, 23.851], [9.024, 9.401, 15.59], [2.487, 0.171, 22.331], [7.409, 3.224, 15.038], [5.984, 1.543, 23.8], [5.984, 5.422, 22.327], [5.876, 2.88, 20.03], [9.478, 5.68, 20.207], [7.91, 7.135, 19.832], [4.228, 1.758, 19.704], [7.734, 9.558, 22.04], [5.984, 0.172, 22.33], [9.485, 9.229, 23.851], [5.985, 3.983, 23.854], [7.652, 1.659, 19.695], [4.232, 6.833, 21.841], [8.37, 1.246, 14.812], [6.242, 8.238, 19.686], [2.573, 2.924, 19.857], [5.899, 5.72, 20.261], [4.234, 4.306, 22.04], [4.234, 8.084, 23.428], [7.463, 0.557, 18.085], [4.343, 3.114, 17.984], [7.735, 2.836, 23.428], [5.985, 9.701, 18.294], [6.043, 4.377, 18.682], [4.234, 9.556, 22.041], [2.231, 8.215, 19.624], [5.706, 6.433, 13.061], [4.253, 7.056, 19.683], [9.486, 0.171, 22.328], [0.738, 9.558, 22.041], [2.485, 5.421, 22.327], [7.734, 4.308, 22.039], [5.876, 0.376, 20.168], [0.032, 7.65, 14.119], [2.526, 5.692, 20.167], [9.534, 8.19, 19.457], [9.524, 0.926, 20.137], [9.484, 1.539, 23.8], [0.733, 6.832, 21.843], [0.97, 2.417, 14.972], [8.01, 3.449, 18.892], [2.211, 4.52, 16.376], [9.1, 3.27, 16.163], [4.632, 1.983, 16.61], [2.045, 8.435, 16.625], [0.861, 10.335, 14.263], [6.587, 4.277, 16.741], [4.496, 6.79, 14.954], [6.489, 6.481, 16.138], [1.04, 0.5, 17.885], [4.692, 10.386, 14.319], [3.101, 0.656, 13.587], [3.413, 2.33, 15.401], [10.112, 0.89, 15.834], [7.025, 10.03, 14.655], [2.384, 8.429, 13.626], [0.56, 3.288, 18.468], [9.378, 4.707, 17.641], [2.459, 6.931, 15.263], [9.012, 7.714, 14.985], [4.297, 0.572, 17.823], [7.284, 7.706, 14.361], [2.411, 4.451, 13.881]]}, "structure_after_r2SCAN": {"cell_angstrom": [10.5, 10.5, 29.0], "elements": "O O O O Si O O Si O O O Si O O Si O O Si O O O O O O O O O O Si O Si O Si O O Si O Si O O O O Si O Si O O Si O O Si Si Si O O Si O O O O O Si Si O Si Si O Si Si Si O O O O O O O O O O Hf Hf Hf Hf Hf O Hf O O Hf Hf O O O O O O O O Hf O O O Hf Hf O Hf O O Hf Hf O Hf O O Hf O O O O O O Hf O O Hf Hf Hf O O Hf Hf Hf O Hf O O O O O O O O O O O O Al O O O O Ce O O Ce O Ce Ce O O Ce Ce Al O O O", "tags": "01000010101100001000110010110110011101110110101010101000111111100011011021212121222121112212122222112212122111122221211112211211211122221111122111111111111111111111111", "positions_angstrom": [[1.927, 1.31, 7.537], [6.559, 0.584, 11.174], [3.949, 4.829, 5.766], [0.362, 1.265, 5.416], [1.901, 1.433, 5.904], [4.692, 8.739, 5.282], [7.324, 6.438, 11.927], [2.369, 4.428, 5.896], [3.578, 2.615, 12.544], [0.579, 6.617, 7.339], [2.301, 4.398, 11.066], [7.652, 5.681, 10.562], [9.398, 4.539, 7.117], [5.057, 4.369, 7.966], [8.849, 8.543, 5.961], [2.846, 0.21, 5.389], [0.44, 9.436, 11.922], [0.757, 1.27, 8.653], [10.086, 7.746, 5.24], [2.122, 8.178, 5.76], [8.216, 10.004, 12.722], [7.494, 6.366, 18.221], [7.41, 8.107, 5.328], [7.438, 3.297, 8.342], [8.452, 4.282, 10.726], [5.612, 6.641, 6.575], [4.896, 8.345, 9.788], [2.519, 8.553, 10.712], [5.364, 5.053, 6.535], [0.028, 3.52, 11.827], [8.937, 3.124, 11.768], [6.166, 9.104, 7.4], [8.04, 3.655, 6.865], [5.333, 2.601, 10.011], [0.274, 5.014, 9.469], [8.999, 8.21, 9.18], [9.86, 1.13, 7.849], [0.867, 9.214, 13.459], [8.121, 3.314, 13.126], [0.918, 2.551, 9.592], [2.357, 2.89, 5.342], [8.425, 9.55, 10.003], [2.194, 3.682, 15.16], [6.804, 4.389, 6.054], [3.222, 4.197, 12.388], [1.598, 4.3, 7.351], [4.095, 0.111, 11.212], [5.981, 8.136, 6.092], [8.897, 1.588, 11.141], [1.528, 5.65, 5.141], [5.276, 0.999, 10.329], [9.491, 1.085, 6.261], [6.043, 3.775, 9.096], [8.904, 10.156, 5.81], [3.611, 9.394, 7.588], [0.962, 7.053, 5.822], [4.47, 5.2, 12.326], [0.06, 8.122, 9.65], [8.316, 6.794, 9.583], [1.061, 0.007, 9.607], [6.262, 5.124, 9.951], [8.121, 0.135, 11.24], [4.058, 8.897, 11.094], [8.875, 8.168, 7.535], [4.966, 9.235, 8.478], [0.256, 5.11, 7.855], [4.788, 8.226, 12.33], [0.876, 3.886, 10.488], [3.306, 9.262, 5.988], [1.031, 9.136, 10.433], [5.212, 0.29, 8.912], [8.444, 2.309, 6.041], [2.526, 7.176, 23.763], [2.606, 0.741, 20.048], [2.522, 1.927, 23.766], [8.941, 6.589, 16.052], [6.024, 9.616, 23.822], [6.571, 5.299, 14.403], [4.271, 1.966, 21.812], [4.304, 8.87, 18.268], [9.525, 5.805, 22.292], [4.275, 3.22, 23.396], [0.776, 8.468, 23.393], [2.454, 4.798, 18.425], [7.773, 8.469, 23.393], [0.942, 6.242, 18.065], [0.65, 7.344, 19.706], [6.474, 9.085, 16.561], [7.774, 1.969, 21.811], [0.775, 3.218, 23.394], [0.904, 1.99, 19.562], [2.525, 9.617, 23.825], [6.042, 2.141, 15.628], [0.776, 4.69, 22.005], [0.77, 1.968, 21.81], [2.525, 4.368, 23.823], [9.523, 7.173, 23.764], [7.772, 7.219, 21.809], [4.336, 6.03, 18.175], [2.595, 9.958, 18.188], [6.023, 7.176, 23.763], [9.525, 4.364, 23.817], [9.095, 9.631, 15.602], [2.527, 0.555, 22.297], [7.424, 3.454, 15.03], [6.024, 1.927, 23.766], [6.024, 5.805, 22.292], [5.912, 3.239, 20.022], [9.531, 6.032, 20.171], [7.965, 7.472, 19.786], [4.273, 2.112, 19.681], [7.774, 9.942, 22.006], [6.024, 0.556, 22.296], [9.525, 9.613, 23.817], [6.025, 4.367, 23.82], [7.688, 1.994, 19.666], [4.272, 7.217, 21.806], [8.352, 1.463, 14.851], [6.332, 8.607, 19.622], [2.624, 3.293, 19.821], [5.944, 6.087, 20.219], [4.274, 4.69, 22.006], [4.274, 8.467, 23.394], [7.496, 0.914, 18.034], [4.4, 3.444, 17.946], [7.775, 3.22, 23.394], [6.03, 10.042, 18.245], [6.098, 4.706, 18.664], [4.274, 9.94, 22.007], [2.229, 8.588, 19.576], [5.717, 6.542, 13.005], [4.296, 7.392, 19.651], [9.526, 0.555, 22.294], [0.778, 9.941, 22.007], [2.525, 5.805, 22.293], [7.774, 4.692, 22.004], [5.909, 0.729, 20.124], [0.161, 7.927, 14.162], [2.575, 6.057, 20.122], [9.579, 8.507, 19.346], [9.563, 1.277, 20.102], [9.525, 1.923, 23.766], [0.774, 7.216, 21.809], [0.892, 2.763, 15.052], [8.053, 3.789, 18.91], [2.29, 4.824, 16.321], [9.09, 3.494, 16.194], [4.624, 2.289, 16.588], [2.132, 8.855, 16.56], [0.864, 10.668, 14.194], [6.678, 4.573, 16.736], [4.536, 7.014, 14.906], [6.565, 6.764, 16.102], [1.068, 0.846, 17.876], [4.783, 10.572, 14.348], [3.178, 0.811, 13.59], [3.353, 2.525, 15.409], [10.113, 1.17, 15.859], [7.07, 10.218, 14.585], [2.454, 8.826, 13.619], [0.609, 3.628, 18.43], [9.427, 5.0, 17.612], [2.54, 7.294, 15.263], [9.114, 7.966, 14.987], [4.326, 0.9, 17.791], [7.394, 7.909, 14.351], [2.438, 4.594, 13.807]]}, "run_times": ["melt and quench of 2 cells with the learned potential PET-MAD, 64 runs (167 atoms): 2,063 to 5,557 s each on 4 vCPUs (AMD EPYC, Intel Xeon).", "r²SCAN relaxation, 128 runs (167 atoms): 404 to 10,695 s each on 16 vCPUs (AMD EPYC, Intel Xeon).", "HSE06 single point, 3 runs (167 atoms): 471 to 1,102 s each on 16 vCPUs (AMD EPYC, Intel Xeon)."]}